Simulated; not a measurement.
{"formula": "RbKSc2Br8", "space_group": "R-3", "property": "Bader charges", "method": {"name": "r²SCAN+rVV10, with Bader's analysis of the density", "program": "our DFT code", "known_error": "In our tests on over 100 crystals, our DFT code's and VASP's mean charges of an element differed by 0.01 e in the median, and by about 0.3 e at most, in perchlorates, where our DFT code's match a calculation with all the electrons."}, "notes": ["A Bader charge is not an oxidation state: in a salt it's usually smaller, and in an alloy it also counts how the atoms share the space.", "Our own script averages the atoms' charges, and gives any maximum of the density on a bond between two like atoms of a non-metal or metalloid to those atoms.", "The remaining notes are on the crystal's structure and ground state.", "The gap of a halide in r²SCAN+rVV10 is typically 25 to 35% too narrow, by our tests."], "structure": {"cell": {"a": 7.251, "c": 28.715}, "sites": [["Rb", "3a", 0, 0, 0], ["K", "3b", 0, 0, 0.5], ["Sc", "6c", 0, 0, 0.2552], ["Br", "6c", 0, 0, 0.3413], ["Br", "18f", 0.0175, 0.3867, 0.5623]], "relaxed_in": "r²SCAN+rVV10", "starting_structure": "a calculated one from the Alexandria database"}, "values": {"mean_charges_e": {"Rb": 0.89, "K": 0.86, "Sc": 1.87, "Br": -0.69}, "mean_basin_volumes_Å3": {"Rb": 32.7, "K": 22.6, "Sc": 11.9, "Br": 44.5}}, "ground_state": {"method": "r²SCAN+rVV10", "program": "our DFT code", "energy_above_hull_meV_per_atom": 114, "magnetic_order": "none"}, "run_times": {"this_property": ["Our DFT code, r²SCAN+rVV10 single point with Bader charges (12 atoms, 81 k-points): 40 s on 4 vCPUs (Intel Xeon)."]}}